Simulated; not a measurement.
{"formula": "Sc2WO6", "space_group": "P4_2/mnm", "property": "dielectric response", "method": {"name": "r²SCAN perturbation theory, at 0 K", "program": "dft", "known_error": "In our tests against measurements, in r²SCAN, electronic permittivities over 5, in transition metals' compounds, were typically 16% too high (12 crystals), and static ones from 20 to 40 were 16% off (20, mostly measured at room temperature)."}, "notes": ["The indices and the reflectance, at normal incidence, hold well below the gap and above the vibrations, and the polarisability is by Clausius and Mossotti's relation. A single permittivity is a mean over directions, and the single index and the reflectance follow from the mean electronic permittivity. The principal indices are listed lowest first, and the birefringence is their spread.", "Tensors have x along a and y in the plane of a and b, and a Born tensor is that of the atom at its site's listed position, with a row for each direction of the field. An element's sites are numbered in the structure's order.", "The listed frequencies are harmonic, at Γ and transverse, with each degenerate set given once. Stability away from Γ wasn't calculated.", "The values leave out spin–orbit coupling.", "The remaining notes are on the crystal's structure and ground state.", "The gap in r²SCAN is typically 20 to 30% too narrow, by our tests.", "With spin–orbit coupling a gap in r²SCAN is usually too narrow, so it needn't be nearer the real one than the gap without."], "structure": {"cell": {"a": 4.754, "c": 9.333}, "sites": [["Sc", "4e", 0, 0, 0.3336], ["W", "2a", 0, 0, 0], ["O", "4f", 0.2875, 0.2875, 0], ["O", "8j", 0.3101, 0.3101, 0.347]], "relaxed_in": "r²SCAN", "starting_structure": "a calculated one from the Alexandria database"}, "values": {"static_permittivity": 34.2, "electronic_permittivity": 5.07, "ionic_permittivity": 29.1, "refractive_index": 2.25, "principal_refractive_indices": [2.22, 2.22, 2.318], "birefringence": 0.098, "reflectance_below_the_gap": 0.148, "electronic_polarisability_Å3_per_formula_unit": 14.5, "static_permittivity_tensor": [[34.1, 0, 0], [0, 34.1, 0], [0, 0, 34.3]], "electronic_permittivity_tensor": [[4.93, 0, 0], [0, 4.93, 0], [0, 0, 5.37]], "born_charges_e": [{"site": "Sc", "mean": 4.5, "tensor": [[4.31, 0.53, 0], [0.53, 4.31, 0], [0, 0, 4.86]]}, {"site": "W", "mean": 8.02, "tensor": [[7.68, 0.86, 0], [0.86, 7.68, 0], [0, 0, 8.69]]}, {"site": "O1", "mean": -2.89, "tensor": [[-3.21, -1.92, 0], [-1.92, -3.21, 0], [0, 0, -2.25]]}, {"site": "O2", "mean": -2.81, "tensor": [[-2.47, -1.18, -0.74], [-1.18, -2.47, -0.74], [-0.61, -0.61, -3.48]]}], "infrared_active_frequencies_cm-1": [69, 191, 259, 270, 283, 323, 340, 413, 484, 503, 521, 679], "permittivity_that_each_adds": [1.02, 8.57, 3.86, 2.71, 9.27, 0.18, 0.33, 0.87, 0.06, 0.09, 2.02, 0.11], "other_optical_frequencies_cm-1": [128, 135, 143, 186, 221, 248, 254, 291, 310, 344, 367, 393, 403, 406, 429, 446, 521, 546, 585, 592, 616, 667, 758, 844, 863], "highest_polar_longitudinal_frequency_cm-1": 798}, "ground_state": {"method": "r²SCAN", "program": "dft", "energy_above_hull_meV_per_atom": 9, "magnetic_order": "none"}, "notes_on_the_results": {"notes": ["Of the 29.1 that the ions add to the mean permittivity, 9.27 comes from the vibration at 283 cm⁻¹ (kinetic energy 63% O and 35% Sc), 8.57 from that at 191 cm⁻¹ (67% O and 31% Sc) and 3.86 from that at 259 cm⁻¹ (45% W, 44% O and 11% Sc). The lowest vibration that adds 0.1 or more is at 69 cm⁻¹ (74% W and 24% Sc), and adds 1.02. The polar vibrations' mean frequency, weighted by what each adds and taken over inverse squares, is 207 cm⁻¹.", "The lowest optical vibration's kinetic energy is 74% W and 24% Sc, and the highest one's 98% O.", "The structure's symmetry forbids piezoelectricity.", "The remaining notes are on the crystal's structure and ground state.", "The crystal lies 9 meV per atom above another structure of this formula, one built by analogy with a form of Sc₂TeO₆, in space group P321."]}, "run_times": {"this_property": ["r²SCAN DFPT Γ-point phonons, permittivity and Born charges with their ground state (18 atoms, 64 k-points, 64-point k-mesh for the field's response in a reduced basis): 5.1 min on 16 vCPUs (AMD EPYC)."]}}